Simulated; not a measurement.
{"formula": "SrYCoO4", "space_group": "C2", "property": "Bader charges", "method": {"name": "r²SCAN+U (U = 2.3 eV on Co), with Bader's analysis of the density", "program": "our DFT code", "known_error": "In our tests on over 100 crystals, our DFT code's and VASP's mean charges of an element differed by 0.01 e in the median, and by about 0.3 e at most, in perchlorates, where our DFT code's match a calculation with all the electrons."}, "notes": ["Sites are numbered by element in the order of the structure's list, and are given only where an element's atoms differ by 0.05 e or more.", "A Bader charge is not an oxidation state: in a salt it's usually smaller, and in an alloy it also counts how the atoms share the space.", "Our own script averages the atoms' charges, and gives any maximum of the density on a bond between two like atoms of a non-metal or metalloid to those atoms.", "The remaining notes are on the crystal's structure and ground state.", "In a compound of low-spin Fe, Co or Ni without moments, the gap in r²SCAN+U can be too wide as well as too narrow."], "values": {"mean_charges_e": {"Sr": 1.57, "Y": 2.21, "Co": 1.49, "O": -1.32}, "charges_of_unlike_sites_e": {"O1": -1.27, "O2": -1.27, "O3": -1.27, "O4": -1.26, "O5": -1.33, "O6": -1.4}, "mean_basin_volumes_Å3": {"Sr": 15.0, "Y": 12.7, "Co": 7.0, "O": 12.2}}, "structure": {"cell": {"a": 5.274, "b": 11.897, "c": 5.315, "beta": 90.09}, "sites": [["Sr", "4c", 0.2495, 0, 0.2528], ["Y", "4c", 0.2423, 0.2199, 0.7665], ["Co", "4c", 0.2496, 0.8597, 0.7489], ["O", "2a", 0, 0.3571, 0], ["O", "2a", 0, 0.8502, 0], ["O", "2b", 0, 0.3387, 0.5], ["O", "2b", 0, 0.8329, 0.5], ["O", "4c", 0.2372, 0.1981, 0.2159], ["O", "4c", 0.2472, 0.0302, 0.7357]], "relaxed_in": "r²SCAN+U (U = 2.3 eV on Co)", "starting_structure": "a calculated one from the Materials Project"}, "ground_state": {"method": "r²SCAN+U", "program": "our DFT code", "energy_above_hull_meV_per_atom": 52, "magnetic_order": "none"}, "notes_on_the_results": {"notes": ["The remaining notes are on the crystal's structure and ground state.", "The crystal's relaxation began in space group P1 with 28 atoms in the primitive cell, and ended within 0.03 Å of the higher symmetry of space group C2."]}, "run_times": {"this_property": ["Our DFT code, r²SCAN+U single point with Bader charges (28 atoms, 120 k-points): 87 s on 16 vCPUs (Intel Xeon)."]}}